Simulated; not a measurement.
{"material": "amorphous SiO₂/largely crystalline HfO₂ with an oxide layer of 75% Ac and 25% Y", "family": "dipole layers between amorphous silica and largely crystalline hafnia", "design": {"dopant": "Y", "codopant": "Ac", "share": 75}, "added_cations_1e14_per_cm2": {"Ac": 5.44, "Y": 1.81}, "method": "Learned potentials made this structure. NEP89 quenched the two films, and PET-MAD relaxed them, and then, with every mass set to 25 u, melted the middle of the stack at 5000 K, held it at 3200 K for 4.5 ps, cooled it to 1400 K in 9 ps and then to 100 K, and relaxed it. r²SCAN at 500 eV (PAW, Γ point, dipole correction) then relaxed it for up to 12 steps, towards 0.12 eV/Å. Atoms tagged 0 stayed where the potentials put them, and those tagged 2 moved as one body. The undoped stacks' and crystalline oxides' values were calculated beforehand in the DFT code, with the same PAW files. A threshold shift is the vacuum step of a blank, which is the same stack with a layer of HfO₂, less this stack's.", "check_against_measurements": "This method missed its check: for six elements, differences between mean shifts were 0.32 V off, where 0.25 was allowed and predicting no change gives 0.44. That supports a large change's direction, and not its size. The other quantities are unchecked. No measured shift was compared for Ac. Measured with Y alone, in other stacks: −0.14 V for 0.1 nm of its oxide, and −0.22 V for 0.7 nm (Zheng et al., IEEE Transactions on Electron Devices, 2022).", "limits": "There is no silicon channel, gate metal or fixed charge, and the layer was put at the interface by hand. The potentials have no explicit long-range electrostatics. PET-MAD's energies favour large dipoles more than r²SCAN's do, so it probably exaggerates differences between layers. The slab's free faces can set its gap. The melt's height is fixed by an assumed volume for each oxide, which the added thickness mostly repeats.", "note": "This is one small glass. Its step scatters from glass to glass by 0.6 to 1.2 V, depending on the layer, so only the mean of many is a prediction. A state's shares are as the DFT code divides it among the atoms, and another division would give other shares.", "zero_of_the_shifts": "The blank only adds HfO₂ to HfO₂, which should shift nothing, yet its vacuum step lies 0.26 ± 0.05 V from that of the stack with no layer, for an unknown cause. So the zero of these shifts is unsure by about that much, and those from the blank were mostly more negative than the measured ones.", "threshold_shift_of_all_cells_V": {"mean": -0.555, "standard_error": 0.07, "cells": 128, "mean_from_the_stack_with_no_layer": -0.291}, "r2SCAN": {"vacuum_step_hafnia_less_silica_eV": -0.985, "slab_gap_eV": 3.879, "highest_filled_state_shares": {"Si": 0.0, "O": 0.87, "Hf": 0.01, "Ac": 0.11, "Y": 0.01}, "lowest_empty_state_shares": {"Si": 0.05, "O": 0.61, "Hf": 0.15, "Ac": 0.17, "Y": 0.01}, "threshold_shift_V": -0.616, "largest_force_left_eV_per_angstrom": 0.107, "dopants": {"Ac": {"effective_coordination_number": 5.08, "oxygen_bond_angstrom": 2.494, "share_of_its_oxygens_on_Si": 0.39, "share_of_its_oxygens_on_Hf": 0.48}, "Y": {"effective_coordination_number": 6.02, "oxygen_bond_angstrom": 2.298, "share_of_its_oxygens_on_Si": 0.0, "share_of_its_oxygens_on_Hf": 0.83}}, "Si_O_Si_bridges": 45, "oxygens_on_one_Si": 6, "O_O_bonds": 0}, "structure_from_the_learned_potentials": {"cell_angstrom": [10.5, 10.5, 30.0], "elements": "Si Si Si Si O Si O O O O O O O O Si O Si O O O O Si Si O Si O Si Si O Si O Si O O Si O O Si Si O Si O O O Si O Si O O O O O O O O Si O O O Si O O O O O O Si O O O Si O O O O Hf Hf Hf O O Hf O Hf O Hf O O Hf O O Hf Hf O O Hf Hf O O Hf Hf O O O O Hf O O Hf O Hf O O Hf O O O O O O O Hf O O O O Hf Hf O O O O O Hf Hf O O O O O O O O Hf Hf O Ac O Y Ac O O O Ac Ac O O Y O O O O Ac O Ac", "tags": "10110101010010101001100110010000001010010001110011011111001011010101111012222222211112211112212111111122111221212121221211121121221112221212222211111111111111111111", "positions_angstrom": [[3.757, 0.305, 11.97], [0.029, 0.477, 6.409], [3.78, 3.3, 12.373], [1.432, 0.9, 10.012], [0.359, 4.674, 5.77], [6.546, 4.053, 12.093], [9.82, 3.483, 7.792], [7.357, 2.848, 12.866], [0.684, 6.24, 7.98], [9.954, 9.037, 15.41], [0.181, 1.954, 5.758], [3.672, 9.9, 8.062], [0.121, 7.269, 10.256], [10.15, 7.222, 5.781], [4.811, 3.858, 9.73], [7.643, 7.976, 5.859], [10.381, 5.964, 9.354], [6.54, 6.491, 7.657], [8.519, 3.264, 5.489], [4.505, 10.167, 10.648], [0.242, 9.187, 11.95], [5.299, 6.483, 8.669], [2.772, 0.63, 7.46], [2.554, 3.674, 13.304], [8.785, 2.081, 13.084], [7.267, 3.893, 7.712], [9.726, 9.904, 8.93], [10.115, 3.319, 10.774], [4.418, 3.445, 8.161], [9.18, 8.419, 6.286], [9.658, 9.838, 5.61], [4.358, 3.107, 6.59], [4.987, 6.878, 5.578], [2.139, 1.494, 8.688], [7.924, 6.804, 13.267], [1.559, 10.446, 6.618], [3.753, 9.867, 13.268], [0.732, 6.16, 6.35], [6.57, 6.749, 6.069], [5.064, 7.978, 9.308], [3.713, 6.039, 6.241], [9.44, 8.628, 7.905], [3.912, 6.239, 7.845], [3.566, 3.6, 10.751], [3.915, 9.1, 9.54], [1.687, 7.165, 12.471], [8.556, 4.02, 8.666], [9.779, 0.637, 7.854], [4.327, 1.756, 12.447], [8.298, 8.214, 12.383], [2.232, 6.563, 5.848], [0.321, 1.966, 10.379], [5.288, 5.411, 9.822], [8.829, 0.489, 12.585], [6.117, 3.365, 10.645], [9.124, 9.52, 11.817], [7.074, 5.351, 5.418], [8.817, 5.601, 8.99], [7.274, 5.523, 12.331], [9.993, 3.36, 6.181], [8.635, 3.262, 10.088], [2.263, 0.641, 11.364], [3.708, 4.437, 5.893], [0.726, 10.007, 9.543], [3.584, 1.677, 6.502], [9.225, 6.191, 14.036], [7.146, 3.866, 6.087], [0.356, 4.684, 10.316], [2.58, 8.429, 10.274], [8.762, 9.821, 10.235], [1.251, 7.994, 11.182], [5.812, 2.971, 5.857], [0.787, 2.803, 20.486], [0.769, 6.674, 24.529], [7.772, 6.674, 24.522], [4.272, 0.055, 23.051], [6.021, 2.72, 24.152], [7.771, 0.057, 23.053], [6.021, 4.19, 22.759], [9.523, 6.719, 22.566], [9.52, 2.719, 24.158], [4.315, 2.868, 20.654], [4.175, 9.576, 19.089], [7.83, 5.595, 20.881], [0.788, 9.495, 19.395], [6.022, 6.718, 22.566], [9.522, 4.19, 22.767], [4.325, 4.323, 19.115], [4.397, 8.049, 20.362], [4.225, 5.555, 20.901], [7.886, 9.674, 19.044], [7.772, 5.305, 23.048], [7.767, 3.867, 24.579], [0.73, 5.613, 20.812], [0.772, 5.307, 23.054], [7.753, 4.284, 18.886], [4.181, 0.322, 20.873], [4.702, 8.642, 17.431], [2.558, 1.778, 16.949], [2.563, 1.751, 20.469], [6.001, 0.117, 19.023], [5.95, 3.032, 18.656], [2.518, 1.471, 22.569], [2.52, 9.443, 22.768], [9.476, 1.812, 20.417], [0.848, 0.309, 20.914], [4.315, 1.777, 16.131], [0.769, 0.057, 23.054], [6.023, 1.467, 22.568], [6.025, 6.792, 20.531], [2.517, 6.721, 22.57], [9.413, 5.67, 18.746], [4.271, 5.306, 23.05], [2.584, 5.624, 18.908], [4.273, 6.672, 24.524], [4.222, 4.857, 17.005], [9.52, 9.442, 22.762], [4.272, 3.865, 24.577], [2.357, 8.291, 18.811], [6.022, 9.439, 22.762], [6.017, 1.701, 20.401], [7.85, 0.348, 20.842], [7.553, 8.048, 20.133], [0.771, 1.425, 24.529], [9.654, 0.352, 18.891], [9.533, 6.854, 20.391], [2.521, 2.719, 24.154], [7.7, 2.87, 20.555], [7.77, 9.116, 24.579], [0.768, 9.117, 24.58], [9.7, 8.329, 18.8], [1.098, 6.449, 15.988], [2.462, 6.891, 20.473], [2.52, 7.97, 24.156], [4.272, 9.114, 24.578], [0.771, 3.867, 24.582], [9.175, 2.207, 14.618], [7.771, 1.424, 24.528], [7.731, 9.43, 17.079], [4.27, 1.423, 24.523], [2.521, 4.192, 22.765], [9.52, 1.47, 22.572], [6.022, 7.968, 24.152], [9.52, 7.968, 24.152], [2.738, 2.951, 18.699], [8.958, 7.195, 16.434], [6.006, 5.615, 18.963], [0.736, 4.203, 18.773], [0.697, 4.56, 14.479], [9.362, 2.975, 18.672], [2.505, 0.406, 18.778], [9.873, 3.144, 12.378], [1.582, 8.73, 14.314], [9.677, 0.662, 16.336], [1.153, 3.172, 16.51], [7.629, 4.545, 16.888], [3.114, 6.818, 17.01], [1.532, 0.294, 16.126], [3.603, 7.78, 15.153], [6.924, 7.343, 14.451], [0.758, 8.106, 20.809], [5.761, 3.672, 15.788], [5.121, 4.15, 12.934], [5.38, 9.172, 15.189]]}, "structure_after_r2SCAN": {"cell_angstrom": [10.5, 10.5, 30.0], "elements": "Si Si Si Si O Si O O O O O O O O Si O Si O O O O Si Si O Si O Si Si O Si O Si O O Si O O Si Si O Si O O O Si O Si O O O O O O O O Si O O O Si O O O O O O Si O O O Si O O O O Hf Hf Hf O O Hf O Hf O Hf O O Hf O O Hf Hf O O Hf Hf O O Hf Hf O O O O Hf O O Hf O Hf O O Hf O O O O O O O Hf O O O O Hf Hf O O O O O Hf Hf O O O O O O O O Hf Hf O Ac O Y Ac O O O Ac Ac O O Y O O O O Ac O Ac", "tags": "10110101010010101001100110010000001010010001110011011111001011010101111012222222211112211112212111111122111221212121221211121121221112221212222211111111111111111111", "positions_angstrom": [[3.805, 0.247, 11.9], [0.029, 0.477, 6.409], [3.91, 3.188, 12.295], [1.441, 0.864, 9.998], [0.359, 4.674, 5.77], [6.637, 3.94, 11.893], [9.82, 3.483, 7.792], [7.367, 2.654, 12.604], [0.684, 6.24, 7.98], [10.061, 8.762, 14.991], [0.181, 1.954, 5.758], [3.672, 9.9, 8.062], [0.108, 7.259, 10.198], [10.15, 7.222, 5.781], [4.813, 3.854, 9.69], [7.643, 7.976, 5.859], [10.383, 5.931, 9.349], [6.54, 6.491, 7.657], [8.519, 3.264, 5.489], [4.542, 10.147, 10.568], [0.354, 9.095, 11.892], [5.299, 6.483, 8.669], [2.772, 0.63, 7.46], [2.693, 3.469, 13.247], [8.771, 1.948, 13.003], [7.267, 3.893, 7.712], [9.726, 9.904, 8.93], [10.122, 3.261, 10.752], [4.418, 3.445, 8.161], [9.18, 8.419, 6.286], [9.658, 9.838, 5.61], [4.358, 3.107, 6.59], [4.987, 6.878, 5.578], [2.139, 1.494, 8.688], [8.096, 6.61, 13.028], [1.559, 10.446, 6.618], [3.806, 9.756, 13.142], [0.732, 6.16, 6.35], [6.57, 6.749, 6.069], [5.112, 7.986, 9.265], [3.713, 6.039, 6.241], [9.44, 8.628, 7.905], [3.912, 6.239, 7.845], [3.598, 3.532, 10.71], [3.942, 9.079, 9.495], [1.805, 6.968, 12.249], [8.556, 4.02, 8.666], [9.779, 0.637, 7.854], [4.475, 1.658, 12.344], [8.393, 8.063, 12.201], [2.232, 6.563, 5.848], [0.293, 1.904, 10.323], [5.246, 5.419, 9.83], [8.921, 0.336, 12.609], [6.157, 3.302, 10.448], [9.234, 9.397, 11.782], [7.074, 5.351, 5.418], [8.817, 5.601, 8.99], [7.43, 5.367, 12.066], [9.993, 3.36, 6.181], [8.641, 3.243, 10.075], [2.307, 0.641, 11.325], [3.708, 4.437, 5.893], [0.744, 9.982, 9.498], [3.584, 1.677, 6.502], [9.427, 5.978, 13.694], [7.146, 3.866, 6.087], [0.355, 4.634, 10.295], [2.601, 8.398, 10.159], [8.799, 9.811, 10.241], [1.313, 7.905, 11.082], [5.812, 2.971, 5.857], [1.045, 2.494, 20.038], [1.024, 6.382, 24.094], [8.027, 6.381, 24.086], [4.527, -0.238, 22.616], [6.276, 2.427, 23.716], [8.026, -0.236, 22.618], [6.276, 3.898, 22.324], [9.778, 6.426, 22.131], [9.775, 2.427, 23.723], [4.584, 2.557, 20.234], [4.434, 9.25, 18.709], [8.08, 5.299, 20.455], [1.044, 9.199, 18.943], [6.277, 6.425, 22.131], [9.777, 3.898, 22.332], [4.582, 4.004, 18.688], [4.629, 7.75, 20.008], [4.48, 5.244, 20.489], [8.123, 9.39, 18.665], [8.027, 5.012, 22.613], [8.022, 3.575, 24.144], [0.985, 5.318, 20.406], [1.027, 5.014, 22.619], [8.022, 4.024, 18.505], [4.433, 0.015, 20.477], [5.041, 8.21, 17.165], [2.794, 1.411, 16.587], [2.824, 1.442, 20.043], [6.236, -0.178, 18.642], [6.248, 2.715, 18.215], [2.773, 1.178, 22.134], [2.775, 9.15, 22.332], [9.731, 1.528, 19.981], [1.106, -0.002, 20.478], [4.566, 1.273, 15.8], [1.024, -0.235, 22.619], [6.278, 1.175, 22.133], [6.252, 6.497, 20.104], [2.772, 6.429, 22.135], [9.696, 5.38, 18.352], [4.526, 5.013, 22.615], [2.854, 5.29, 18.518], [4.528, 6.379, 24.089], [4.487, 4.455, 16.63], [9.775, 9.149, 22.327], [4.527, 3.572, 24.142], [2.623, 7.982, 18.408], [6.277, 9.147, 22.327], [6.278, 1.414, 19.973], [8.103, 0.052, 20.434], [7.778, 7.738, 19.704], [1.026, 1.132, 24.094], [9.887, 0.066, 18.483], [9.793, 6.567, 19.965], [2.776, 2.426, 23.719], [7.952, 2.575, 20.171], [8.025, 8.823, 24.144], [1.023, 8.824, 24.144], [9.918, 8.057, 18.409], [1.353, 6.205, 15.757], [2.707, 6.584, 20.044], [2.775, 7.677, 23.72], [4.527, 8.822, 24.143], [1.026, 3.575, 24.146], [8.897, 2.116, 14.577], [8.026, 1.132, 24.093], [7.923, 9.235, 16.706], [4.525, 1.13, 24.088], [2.776, 3.899, 22.33], [9.776, 1.178, 22.137], [6.276, 7.675, 23.716], [9.775, 7.676, 23.717], [3.007, 2.622, 18.289], [9.111, 6.908, 16.113], [6.234, 5.311, 18.558], [1.002, 3.887, 18.309], [0.811, 4.362, 14.282], [9.59, 2.692, 18.266], [2.795, 0.091, 18.391], [9.908, 2.996, 12.356], [1.801, 8.424, 14.186], [9.827, 0.358, 15.96], [1.346, 2.788, 16.187], [7.887, 4.393, 16.547], [3.454, 6.459, 16.63], [1.704, -0.111, 15.959], [3.913, 7.477, 14.847], [7.134, 7.071, 14.251], [1.008, 7.817, 20.368], [6.114, 3.232, 15.485], [5.252, 4.059, 12.789], [5.619, 8.96, 14.922]]}, "run_times": ["melt and quench of 2 cells with the learned potential PET-MAD, 64 runs (164 atoms): 2,298 to 8,428 s each on 4 vCPUs (AMD EPYC, Intel Xeon).", "r²SCAN relaxation, 128 runs (164 atoms): 363 to 3,059 s each on 16 vCPUs (AMD EPYC, Intel Xeon).", "HSE06 single point, 4 runs (164 atoms): 1,008 to 1,417 s each on 16 vCPUs (AMD EPYC, Intel Xeon)."]}